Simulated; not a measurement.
{"formula": "NbRh2Ir", "space_group": "P4/mmm", "property": "relaxed structure and formation energy", "method": {"name": "r²SCAN", "program": "dft", "known_error": "On alloys and other crystals with few anions or none in our tests, it missed measured formation enthalpies by 0.05 eV per atom and volumes by 1.5% on average. Its competing phases and elements may have used any of our builds. Put on one zero, their energies agreed within 0.13 meV per atom in nine of ten, but about one magnetic run in fifty ended in another state."}, "notes": ["A learned potential took the relaxation's first steps, and DFT finished it. No distortion of lower symmetry was looked for, except any that an order of spins or orbitals brings, so the crystal may be unstable against one.", "The values with spin–orbit coupling rest on a further run, with no atom moved. All the others leave it out.", "The hull is built from a list of measured and predicted phases of these elements, in the same method. Most of those were relaxed by a learned potential and then loosely by DFT, which in a few left the potential's cell as it was.", "In our tests the cohesive energies of 22 transition metals missed by 0.4 eV per atom on average, and a compound carries its elements' errors in proportion.", "The states at the Fermi level are averaged over about 0.1 eV.", "The formation energy is relative to bcc Nb, fcc Rh and fcc Ir.", "Our list of phases has no other structure of this formula, so none was compared."], "values": {"formation_energy_eV_per_atom": -0.613, "energy_above_hull_meV_per_atom": 3, "cohesive_energy_eV_per_atom": 6.72, "band_gap_eV": 0.0, "states_at_fermi_level_per_eV_per_atom": 0.43, "unenhanced_sommerfeld_coefficient_mJ_per_K2_per_mol_of_atoms": 1.01, "density_g_per_cm3": 13.98, "volume_Å3_per_atom": 14.57, "magnetic_order": "none", "formation_energy_with_spin_orbit_eV_per_atom": -0.612, "band_gap_with_spin_orbit_eV": 0.0, "states_at_fermi_level_with_spin_orbit_per_eV_per_atom": 0.42, "dimensions_of_bonding": 3, "is_polar": false, "nearest_neighbours_Å": {"Nb–Ir": 2.73, "Rh–Rh": 2.73}, "neighbours": {"Nb": "4 Ir at 2.73 Å and 8 Rh at 2.75 Å [cuboctahedron]", "Rh": "4 Rh at 2.73 Å, 4 Nb at 2.75 Å and 4 Ir at 2.75 Å [cuboctahedron]", "Ir": "4 Nb at 2.73 Å and 8 Rh at 2.75 Å [cuboctahedron]"}, "shortest_distances_of_other_pairs_Å": {"Nb–Nb": 3.87, "Ir–Ir": 3.87}, "lowest_mixture_of_other_formulas": [{"formula": "NbRh3", "space_group": "P6_3/mmc", "share_of_atoms": 0.667, "formation_energy_eV_per_atom": -0.582, "structure_is_from": "the Materials Project"}, {"formula": "NbIr3", "space_group": "P6_3/mmc", "share_of_atoms": 0.333, "formation_energy_eV_per_atom": -0.687, "structure_is_by_analogy": true}], "energy_above_that_mixture_meV_per_atom": 3}, "structure": {"cell": {"a": 3.867, "c": 3.899}, "sites": [["Nb", "1a", 0, 0, 0], ["Rh", "2e", 0, 0.5, 0.5], ["Ir", "1c", 0.5, 0.5, 0]], "relaxed_in": "r²SCAN", "before_relaxation": {"source": "a calculated one from the Alexandria database", "space_group": "P4/mmm", "cell": {"a": 3.905, "c": 3.929}, "sites": [["Nb", "1a", 0, 0, 0], ["Rh", "2e", 0, 0.5, 0.5], ["Ir", "1c", 0.5, 0.5, 0]]}}, "notes_on_the_results": {"notes": ["The NbIr₃ in the mixture lies 9 meV per atom below a measured form, which is in space group Pm-3m (COD 1538111).", "No lower state came from starting with parallel spins."]}, "run_times": {"relaxation_and_ground_state": ["The learned potential PET-MAD, first guess at the structure, which DFT may not use (4 atoms): 14 s on 4 vCPUs (Intel Xeon).", "r²SCAN single point, 4 runs (4 atoms): from 6 s (150 k-points, spin-polarised) to 13 s (588 k-points, spin-polarised, light settings) on 4 vCPUs (Intel Xeon), summing to 35 s.", "r²SCAN relaxation (4 atoms, 640 k-points, 3 steps): 15 s on 4 vCPUs (Intel Xeon).", "r²SCAN relaxation (4 atoms, 3,456 k-points, 4 steps): 8 s on 16 vCPUs (AMD EPYC).", "r²SCAN single point with band energies (4 atoms, 686 k-points, bands at 333 k-points): 18 s on 4 vCPUs (Intel Xeon).", "r²SCAN single point with density of states (4 atoms, 2,662 k-points): 26 s on 4 vCPUs (Intel Xeon).", "r²SCAN+SOC single point with density of states (4 atoms, 2,662 k-points): 20 s on 16 vCPUs (Intel Xeon).", "Together these used 15 vCPU-minutes."]}}